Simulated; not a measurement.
{"formula": "PbUO4", "space_group": "Pbcm", "property": "Seebeck coefficient against doping and temperature", "of": {"carriers": "holes"}, "method": {"name": "Boltzmann equation at a constant relaxation time, on r²SCAN's bands with spin–orbit coupling", "program": "The DFT code and BoltzTraP2 26.3.1", "known_error": "In our only tests with gaps over 1 eV in r²SCAN, on three oxides and TiCoSb, whose gaps reach 2.2 eV, it fell short of all 14 measured coefficients, typically by a third. Our checks add no k-points between the lines that a note describes, so a value can occasionally be off by several times what they show, above all where many bands cross near an edge, as in a supercell."}, "notes": ["Each mass is that of one parabolic band with as many holes and the same conductivity or Seebeck coefficient. Those are of the holes alone, and count the undoped crystal's own among them.", "The values without an axis are for grains of all orientations side by side.", "While one sign of carrier conducts, the coefficient depends on how the relaxation time changes with energy, and not on its length. The second set of values has scattering in proportion to the density of states, which in doped crystals missed measurements by more, nearly always falling short, and sometimes had the wrong sign.", "The highest power factor is sought among the dopings of 10¹⁷ to 10²¹ per cm³ that give the coefficient the carriers' own sign, and leave the Fermi level within 0.5 eV of the gap.", "Doping only moves the Fermi level in the static crystal's bands, which is crude at 10²¹ per cm³. Phonon drag and polarons are left out, and whether the crystal can be so doped or so heated isn't calculated.", "The remaining notes are on the crystal's structure and ground state.", "Where empty 5f levels set the gap, that in r²SCAN can be far narrower than a hybrid functional's, and we haven't tested it against measurement.", "With spin–orbit coupling a gap in r²SCAN is usually too narrow, so it needn't be nearer the real one than the gap without."], "caution": "Some of these results are doubtful; see the notes after them.", "structure": {"cell": {"a": 5.586, "b": 7.98, "c": 8.248}, "sites": [["Pb", "4d", 0.4947, 0.2049, 0.25], ["U", "4a", 0, 0, 0], ["O", "4c", 0.8425, 0.25, 0], ["O", "4d", 0.1357, 0.0395, 0.25], ["O", "8e", 0.2963, 0.0863, 0.5782]], "relaxed_in": "r²SCAN", "starting_structure": "a calculated one from the Materials Project"}, "values": {"net_doping_per_cm3": [1e+18, 1e+19, 1e+20, 1e+21], "seebeck_coefficient_microvolt_per_K": {"300 K": [496, 300, 125, 28], "600 K": [586, 388, 199, 55], "900 K": [635, 439, 245, 80]}, "seebeck_coefficient_with_scattering_by_density_of_states_microvolt_per_K": {"300 K": [448, 254, 88, 1], "600 K": [534, 337, 150, 9], "900 K": [580, 384, 191, 23]}, "seebeck_coefficient_by_axis_microvolt_per_K": {"a": {"300 K": [495, 300, 124, 31], "600 K": [586, 388, 199, 62], "900 K": [638, 441, 248, 88]}, "b": {"300 K": [495, 300, 125, 29], "600 K": [585, 388, 198, 53], "900 K": [634, 438, 244, 75]}, "c": {"300 K": [496, 301, 127, 22], "600 K": [586, 389, 199, 47], "900 K": [633, 438, 244, 76]}}, "conductivity_over_relaxation_time_1e18_per_ohm_m_s": {"300 K": [0.027, 0.27, 2.6, 20], "600 K": [0.025, 0.25, 2.4, 18], "900 K": [0.023, 0.23, 2.2, 16]}, "conductivity_over_relaxation_time_by_axis_1e18_per_ohm_m_s": {"a": {"300 K": [0.029, 0.28, 2.7, 20], "600 K": [0.026, 0.26, 2.6, 19], "900 K": [0.024, 0.24, 2.3, 18]}, "b": {"300 K": [0.032, 0.32, 3.0, 23], "600 K": [0.029, 0.29, 2.8, 21], "900 K": [0.027, 0.26, 2.5, 19]}, "c": {"300 K": [0.021, 0.21, 2.0, 16], "600 K": [0.02, 0.2, 1.9, 14], "900 K": [0.018, 0.18, 1.7, 12]}}, "undoped_seebeck_coefficient_microvolt_per_K": {"900 K": 768}, "undoped_seebeck_coefficient_with_scattering_by_density_of_states_microvolt_per_K": {"900 K": 767}, "undoped_seebeck_coefficient_by_axis_microvolt_per_K": {"a": {"900 K": 819}, "b": {"900 K": 787}, "c": {"900 K": 677}}, "undoped_conductivity_over_relaxation_time_1e18_per_ohm_m_s": {"900 K": 0.0026}, "undoped_conductivity_over_relaxation_time_by_axis_1e18_per_ohm_m_s": {"a": {"900 K": 0.0027}, "b": {"900 K": 0.003}, "c": {"900 K": 0.0022}}, "undoped_carriers_of_each_sign_per_cm3": {"900 K": 1.1e+17}, "fermi_level_below_the_valence_band_top_eV": {"300 K": [-0.08, -0.02, 0.07, 0.31], "600 K": [-0.23, -0.1, 0.03, 0.29], "900 K": [-0.39, -0.21, -0.02, 0.27]}, "conductivity_mass_in_electron_masses": {"300 K": [1.0, 1.0, 1.1, 1.4], "600 K": [1.1, 1.1, 1.2, 1.6], "900 K": [1.2, 1.2, 1.3, 1.7]}, "seebeck_mass_in_electron_masses": {"300 K": [1.0, 1.0, 1.0, 0.92], "600 K": [1.0, 1.0, 1.0, 0.92], "900 K": [1.0, 1.0, 1.0, 0.93]}, "highest_power_factor_over_relaxation_time_1e10_W_per_m_K2_s": {"300 K": 4.1, "600 K": 10, "900 K": 16}, "doping_at_that_power_factor_per_cm3": {"300 K": 8e+19, "600 K": 2e+20, "900 K": 3e+20}, "seebeck_coefficient_at_that_power_factor_microvolt_per_K": {"300 K": 138, "600 K": 148, "900 K": 162}, "gap_of_these_bands_eV": 1.38}, "ground_state": {"method": "r²SCAN", "program": "dft", "energy_above_hull_meV_per_atom": 0, "magnetic_order": "none"}, "notes_on_the_results": {"notes": ["Those differ slightly, which adds to the error of any difference between the runs, and can by itself fail a check.", "The bands have a gap of 1.38 eV, against a gap of 1.69 eV without spin–orbit coupling. r²SCAN puts empty f bands too low and filled ones too high, so these results would be unreliable if the narrow f bands of U lay near a band edge, which this calculation doesn't tell.", "Within 0.3 eV of their top, the valence bands have maxima at the zone-boundary point k = (0.5, 0, 0) (one valley). Here k is in the reciprocal axes of the conventional cell. Valleys with a barrier of under 15 meV between them count as one. Where two bands cross, the interpolation can make the crossing look like a valley.", "The sums count the calculated bands' states within 1.2 eV of the band edges, with BoltzTraP2's limit on the Fermi function's argument (fd._FD_XMAX) set to 60. For the second set, our script finds the mean squared velocity at each energy in bins of 0.005 meV, on up to eight randomly shifted k-meshes.", "BoltzTraP2 interpolated the bands from 238 k-points that symmetry leaves distinct, and misses further points near the edges by about 1 meV. The crystal's lattice planes lie up to 8.2 Å apart, so each k-point near a band edge was put on a line of 12 across the zone, at right angles to those planes. As a check, the sums were repeated with lines of half as many, and with a Fourier series that is smoother from one line to the next, each time with other random shifts. That changes the given tables of Seebeck coefficients and conductivities by 2% or less, with a coefficient's size taken as at least 86 μV/K and at most 500.", "The undoped values hang on the gap, and the coefficient above all on the assumption that electrons and holes have the same relaxation time. At 300 and 600 K so few carriers cross the gap that they aren't given."]}, "run_times": {"this_property": ["r²SCAN+SOC single point with band energies (24 atoms, 24 k-points, bands at 30 k-points): 83 s on 4 vCPUs (Intel Xeon 6975P-C).", "r²SCAN+SOC single point with band energies (24 atoms, 24 k-points, bands at 87 k-points): 66 s on 16 vCPUs (Intel Xeon).", "r²SCAN+SOC single point with band energies (24 atoms, 24 k-points, bands at 167 k-points): 25 min on 16 vCPUs (Intel Xeon).", "BoltzTraP2, band interpolation and Boltzmann transport, 3 runs (24 atoms, 19 bands): from 18 s (238 irreducible k-points) to 19 s (126 irreducible k-points) on 4 vCPUs (AMD EPYC), summing to 55 s.", "BoltzTraP2, band interpolation and search for valleys (24 atoms, 19 bands, 77 irreducible k-points): 2 s on 4 vCPUs (AMD EPYC).", "Together these used 7.1 vCPU-hours."]}}